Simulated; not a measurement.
{"formula": "SrPdH3", "space_group": "Pm-3m", "property": "Bader charges", "method": {"name": "r²SCAN, with Bader's analysis of the density", "program": "our DFT code", "known_error": "In our tests on over 100 crystals, our DFT code's and VASP's mean charges of an element differed by 0.01 e in the median, and by about 0.3 e at most, in perchlorates, where our DFT code's match a calculation with all the electrons."}, "notes": ["A Bader charge is not an oxidation state: in a salt it's usually smaller, and in an alloy it also counts how the atoms share the space.", "Our own script averages the atoms' charges, and gives any maximum of the density on a bond between two like atoms of a non-metal or metalloid to those atoms.", "Electrons between the atoms, as in an electride, count as an atom's unless the density has a maximum there."], "structure": {"cell": {"a": 3.824}, "sites": [["Sr", "1a", 0, 0, 0], ["Pd", "1b", 0.5, 0.5, 0.5], ["H", "3c", 0, 0.5, 0.5]], "relaxed_in": "r²SCAN", "starting_structure": "a calculated one from the Materials Project"}, "values": {"mean_charges_e": {"Sr": 1.47, "Pd": -0.32, "H": -0.38}, "mean_basin_volumes_Å3": {"Sr": 17.4, "Pd": 19.3, "H": 6.4}}, "ground_state": {"method": "r²SCAN", "program": "our DFT code", "energy_above_hull_meV_per_atom": 0, "magnetic_order": "none"}, "run_times": {"this_property": ["Our DFT code, r²SCAN single point with Bader charges (5 atoms, 1,458 k-points): 3 s on 4 vCPUs (AMD EPYC)."]}}